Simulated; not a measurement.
{"formula": "FeBO3", "space_group": "R-3c", "property": "the band gap in LAK, TASK, mTASK or HLE17, semilocal stand-ins for a hybrid", "method": {"name": "a meta-GGA made for gaps, starting from the crystal as relaxed in r²SCAN+U (U = 2.5 eV on Fe)", "program": "VASP 6.6.1", "settings": {"functional": "mTASK"}, "run_in": "mTASK", "in_general": "Each meta-GGA is self-consistent on the ground state's structure and magnetic order, without spin–orbit coupling. In our tests against measured gaps, mean errors for s–p semiconductors and wide-gap insulators were: TASK +0.1 and −0.5 eV, mTASK +0.4 and +0.5, LAK −0.2 and −2.4, HLE17 −0.3 and −1.7, and r²SCAN −0.6 and −2.5. All were low for oxides with empty d shells, and TASK averaged −0.7 in oxides and fluorides. VASP gives the levels, and our own scripts find the band edges. Any check in GPAW calls Libxc through a wrapper of our own for LAK and HLE17, and makes some of its PAW files afresh."}, "structure": {"cell": {"a": 4.633, "c": 14.535}, "sites": [["Fe", "6b", 0, 0, 0], ["B", "6a", 0, 0, 0.25], ["O", "18e", 0.2972, 0, 0.25]], "relaxed_in": "r²SCAN+U (U = 2.5 eV on Fe)", "starting_structure": "a measured one from the Crystallography Open Database"}, "values": {"band_gap_in_mTASK_in_eV": 3.05, "excess_of_the_least_direct_gap_over_the_band_gap_in_mTASK_in_eV": 0}, "notes_on_the_results": {"notes": ["Band gap in mTASK, by VASP, on the structure and in the magnetic order that r²SCAN+U gave: 3.05 eV, direct, at the zone-boundary point k = (0.5, 0, 0.5). Here k is in the reciprocal axes of the conventional cell.", "Band gap in r²SCAN+U itself, by our DFT code in the ground state: 2.63 eV, direct, at the zone-boundary point k = (0.5, 0, 0.5).", "Moments within atomic spheres in mTASK: Fe 4.15 μB (r²SCAN+U has 4.05)."]}, "run_times": {"this_calculation": ["VASP, mTASK ground state and band-edge search, including its r²SCAN start (10 atoms, 100 k-points, spin-polarised): 5.7 min on 16 vCPUs (AMD EPYC)."]}}